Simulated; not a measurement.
{"material": "amorphous Hf₉₄Zr₆ oxynitride with 45% N", "family": "amorphous high-κ oxides", "design": {"base": "Hf", "second": "Zr", "second_percent": 6, "third": null, "third_percent": 0, "fourth": null, "fourth_percent": 0, "nitrogen": 45}, "nominal_atomic_percent": {"Hf": 35.71, "N": 27.91, "O": 34.11, "Zr": 2.28}, "method": "One cell of this glass, which learned potentials quenched from the melt and DFT then relaxed. One cell's values scatter about the glass's. Springs kept the hot anions from pairing. So fast a quench leaves more disorder than a real glass has, and the composition may really crystallise or unmix. VASP then calculated the cells in r²SCAN+rVV10 at one k-point, without spin. A cell counts as relaxed if no force is over 0.15 eV/Å. A learned potential proposes how the ions follow a strain or a field, and directions in which it slides are pinned. That can leave one cell's modulus a fifth too high. The moduli are Voigt's averages, an upper bound. Neighbours are counted within 1.32 times the cation's usual distance to its three nearest anions, and their means are over the cations. The mean bond length averages each kind of bond's median. The formation energy is from the elements' crystals and molecules, whose runs had their own cutoff and k-meshes, with no correction. The electrons' responses are plain r²SCAN's. The spectrum is of independent electrons on a finer mesh, with the empty bands raised by HSE06's shift. Tauc's line is fitted where α is 30,000 to 200,000 per cm, and no gap is given where it ends well below the cells' lowest transitions. The index is at 633 nm, from ε∞ in a finite field, with that spectrum's dispersion.", "check_against_measurements": {"summary": "Against measurements on dense films and bulk glasses of oxides and oxynitrides, this method's mean error, and its root-mean-square error in a change, were: density 1% low and 5% (45 cases); Young's modulus 18% low and 21% (29 cases); index 1% high and 3% (34 cases); dielectric constant κ 3% low and 37% (76 cases); Tauc gap 13% low and 23% (31 cases, and 1 with no value). Over amorphous materials of all sorts, they were 1% high and 2% for 50 bond lengths, and 1% high and 13% for 53 coordination numbers. No formation energy or thermal conductivity was compared.", "properties": {"density": {"bar": "met", "least_change_taken_as_resolved": "12%"}, "Young's modulus": {"bar": "missed, with an error in a change of 21% (23% among films), against a bar of 11% and 64% for predicting no change", "least_change_taken_as_resolved": "26%"}, "refractive index": {"bar": "missed, with an error in a change of 4.1% among films, against a bar of 3.5% and 19% for predicting no change", "least_change_taken_as_resolved": "7%"}, "dielectric constant κ": {"bar": "missed, with an error in a change of 37% (45% among films), against a bar of 15% and 90% for predicting no change", "least_change_taken_as_resolved": "57%"}, "Tauc gap": {"bar": "missed, with an error in a change of 23%, against a bar of 9% and 39% for predicting no change", "least_change_taken_as_resolved": "26%"}, "mean bond length": {"bar": "missed, with an error in a change of 2.7% among films, against a bar of 2% and 22% for predicting no change", "least_change_taken_as_resolved": "4%"}, "mean coordination number": {"bar": "missed, with an error in a change of 13% (15% among films), against a bar of 10% and 69% for predicting no change", "least_change_taken_as_resolved": "17%"}}}, "atoms_in_the_cell": {"Hf": 36, "N": 28, "O": 34, "Zr": 2}, "density_g_per_cm3": 9.709, "youngs_modulus_gpa": 152.794, "mean_coordination": 5.868, "mean_bond_length_angstrom": 2.133, "formation_energy_ev_per_atom": -2.76, "static_dielectric_constant": 27.511, "refractive_index": 2.461, "tauc_gap_ev": 3.157, "bulk_modulus_gpa": 137.751, "shear_modulus_gpa": 58.091, "electronic_dielectric_constant": 5.673, "hse06_gap_between_levels_at_gamma_ev": 3.278, "failures": [], "structure_from_the_learned_potential": {"cubic_cell_side_angstrom": 10.874, "positions_angstrom": {"Hf": [[4.964, 6.701, 0.931], [2.387, 4.93, 6.742], [2.892, 8.782, 10.099], [1.368, 10.019, 4.644], [5.989, 5.262, 6.472], [0.499, 8.173, 8.144], [8.477, 1.541, 1.899], [3.203, 0.187, 1.358], [5.833, 7.62, 8.71], [10.531, 3.907, 2.61], [2.808, 3.873, 1.431], [0.574, 6.847, 5.004], [3.89, 5.172, 3.963], [8.637, 7.686, 0.388], [10.825, 10.7, 10.469], [4.534, 2.497, 6.616], [2.574, 2.506, 9.343], [6.063, 2.936, 3.767], [7.862, 4.538, 0.603], [0.837, 0.41, 7.552], [8.564, 6.24, 8.064], [8.84, 0.816, 4.938], [3.304, 8.01, 6.466], [9.6, 2.781, 9.612], [5.45, 4.183, 9.422], [9.927, 9.255, 2.653], [7.85, 6.04, 3.905], [3.91, 8.522, 3.204], [6.282, 9.478, 1.396], [5.598, 10.693, 4.695], [9.015, 8.731, 5.991], [9.522, 4.122, 6.096], [2.317, 5.773, 9.656], [6.781, 1.387, 10.007], [1.393, 6.894, 1.642], [2.483, 2.097, 4.183]], "N": [[7.693, 8.178, 7.746], [7.189, 1.169, 3.729], [0.553, 1.615, 9.267], [3.212, 3.647, 5.332], [4.304, 4.334, 7.62], [4.753, 10.327, 2.618], [2.069, 6.753, 7.848], [6.533, 8.065, 10.725], [9.768, 8.944, 9.902], [5.925, 5.174, 4.211], [1.493, 3.191, 2.83], [3.336, 5.834, 2.113], [5.625, 7.754, 2.603], [9.608, 3.267, 0.809], [8.836, 0.888, 9.846], [1.561, 9.896, 8.821], [2.74, 6.461, 5.131], [9.895, 10.187, 7.287], [10.126, 7.128, 6.871], [3.879, 9.417, 5.063], [1.281, 8.782, 6.218], [6.538, 5.701, 8.485], [7.997, 5.559, 6.097], [4.042, 6.899, 9.944], [7.422, 3.312, 9.824], [10.157, 10.165, 4.488], [4.907, 2.073, 9.121], [8.118, 9.101, 1.968]], "O": [[9.323, 7.558, 4.251], [4.526, 1.573, 4.572], [5.295, 0.506, 6.661], [4.266, 3.29, 2.768], [1.395, 1.012, 5.569], [9.722, 2.073, 3.41], [6.759, 0.685, 0.962], [10.064, 0.106, 1.486], [2.869, 1.359, 7.673], [10.438, 7.744, 1.434], [6.264, 3.156, 5.887], [0.45, 5.821, 3.144], [2.809, 1.951, 0.476], [9.33, 2.172, 6.283], [9.561, 4.273, 8.121], [7.48, 10.061, 5.439], [1.31, 8.329, 3.389], [4.149, 8.923, 8.26], [1.262, 5.07, 0.596], [1.638, 10.134, 0.563], [9.122, 4.509, 4.02], [6.437, 10.557, 8.949], [3.502, 4.151, 10.329], [2.197, 0.334, 3.116], [5.852, 4.986, 0.457], [8.802, 5.974, 10.165], [1.646, 4.098, 8.507], [7.253, 3.287, 2.133], [5.129, 7.081, 6.672], [3.126, 8.286, 1.281], [1.314, 7.42, 10.341], [4.208, 10.337, 10.559], [8.205, 6.099, 1.892], [0.505, 4.866, 5.774]], "Zr": [[4.499, 0.074, 8.431], [8.421, 9.91, 8.705]]}}, "structure_relaxed_by_dft": {"cubic_cell_side_angstrom": 10.887, "positions_angstrom": {"Hf": [[4.99, 6.722, 0.945], [2.359, 4.932, 6.76], [2.882, 8.791, 10.1], [1.429, 10.023, 4.659], [5.981, 5.275, 6.464], [0.475, 8.169, 8.166], [8.491, 1.579, 1.925], [3.187, 0.166, 1.347], [5.826, 7.634, 8.707], [10.556, 3.96, 2.583], [2.796, 3.856, 1.419], [0.544, 6.87, 5.013], [3.848, 5.176, 3.956], [8.685, 7.668, 0.404], [10.853, 10.72, 10.453], [4.538, 2.497, 6.624], [2.57, 2.497, 9.354], [6.056, 2.952, 3.771], [7.87, 4.539, 0.605], [0.816, 0.419, 7.541], [8.558, 6.22, 8.065], [8.892, 0.826, 4.942], [3.301, 8.025, 6.478], [9.611, 2.802, 9.594], [5.443, 4.192, 9.445], [10.009, 9.305, 2.622], [7.847, 6.075, 3.906], [3.941, 8.562, 3.203], [6.345, 9.485, 1.423], [5.618, 10.729, 4.713], [9.018, 8.761, 5.997], [9.528, 4.126, 6.066], [2.325, 5.772, 9.691], [6.805, 1.385, 10.019], [1.417, 6.918, 1.66], [2.49, 2.107, 4.183]], "N": [[7.694, 8.184, 7.746], [7.204, 1.18, 3.749], [0.557, 1.618, 9.269], [3.222, 3.65, 5.354], [4.292, 4.337, 7.642], [4.774, 10.351, 2.612], [2.064, 6.764, 7.889], [6.554, 8.064, 10.762], [9.799, 8.937, 9.912], [5.894, 5.18, 4.208], [1.494, 3.219, 2.856], [3.342, 5.834, 2.079], [5.674, 7.749, 2.661], [9.602, 3.247, 0.805], [8.853, 0.891, 9.796], [1.517, 9.903, 8.851], [2.737, 6.462, 5.156], [9.897, 10.196, 7.307], [10.128, 7.131, 6.872], [3.819, 9.466, 5.071], [1.268, 8.765, 6.225], [6.534, 5.715, 8.481], [7.989, 5.57, 6.08], [4.056, 6.899, 9.96], [7.427, 3.324, 9.828], [10.194, 10.17, 4.489], [4.918, 2.061, 9.142], [8.18, 9.088, 1.973]], "O": [[9.349, 7.559, 4.272], [4.544, 1.588, 4.592], [5.327, 0.514, 6.667], [4.235, 3.275, 2.77], [1.412, 1.012, 5.575], [9.735, 2.107, 3.437], [6.828, 0.669, 0.965], [10.049, 0.142, 1.464], [2.873, 1.336, 7.695], [10.468, 7.747, 1.435], [6.264, 3.181, 5.9], [0.468, 5.849, 3.156], [2.766, 1.934, 0.475], [9.386, 2.17, 6.305], [9.55, 4.289, 8.096], [7.489, 10.066, 5.427], [1.342, 8.351, 3.377], [4.121, 8.933, 8.267], [1.235, 5.044, 0.636], [1.607, 10.1, 0.597], [9.142, 4.547, 4.014], [6.431, 10.55, 8.984], [3.5, 4.137, 10.341], [2.221, 0.343, 3.122], [5.862, 5.0, 0.453], [8.803, 5.967, 10.17], [1.642, 4.105, 8.534], [7.241, 3.302, 2.141], [5.136, 7.112, 6.677], [3.191, 8.31, 1.282], [1.343, 7.411, 10.405], [4.161, 10.366, 10.541], [8.262, 6.081, 1.896], [0.496, 4.875, 5.784]], "Zr": [[4.518, 0.074, 8.432], [8.415, 9.891, 8.733]]}}, "run_times": ["melt and quench on the learned potential PET-MAD-S 1.6 (with VASP's single points, to correct its pressure), 6 runs (100 atoms): 7,684 to 10,825 s each on 4 vCPUs (AMD EPYC).", "r²SCAN+rVV10 relaxation in VASP, 6 runs (100 atoms): 591 to 1,983 s each on 16 vCPUs (AMD EPYC, Intel Xeon).", "r²SCAN response to a field in VASP, 4 runs (100 atoms): 1,349 to 2,918 s each on 16 vCPUs (AMD EPYC, Intel Xeon).", "r²SCAN+rVV10 force constants in VASP, 4 runs (100 atoms): 606 to 1,204 s each on 16 vCPUs (Intel Xeon).", "r²SCAN+rVV10 elastic constants in VASP, 5 runs (100 atoms): 1,030 to 1,900 s each on 16 vCPUs (AMD EPYC, Intel Xeon).", "HSE06 levels in VASP, 4 runs (100 atoms): 208 to 482 s each on 16 vCPUs (AMD EPYC, Intel Xeon).", "r²SCAN optical spectrum in VASP, 4 runs (100 atoms): 585 to 1,104 s each on 16 vCPUs (AMD EPYC, Intel Xeon).", "r²SCAN+rVV10 elastic constants in VASP, with no result: 998 s on 16 vCPUs (Intel Xeon)."]}